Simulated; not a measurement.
{"material": "amorphous Si₆₉Mg₃₁ oxide", "nominal_atomic_percent": {"Mg": 11.52, "O": 62.83, "Si": 25.65}, "how_its_cells_were_made": "The learned potential PET-MAD-S 1.6 cooled 6 melts of about 101 atoms (starting temperature 3600 to 4200 K) at 79 to 93 K/ps, with its pressure corrected to DFT's, to 45% of their starting temperature, and then to 300 K in a few ps. VASP, in r²SCAN+rVV10 without spin, then relaxed each glass's atoms and volume at 0 K. Springs kept the hot anions from pairing. So fast a quench leaves more disorder than a real glass has, and the composition may really crystallise or unmix.", "cells": 6, "density": {"method": "The volume that VASP's r²SCAN+rVV10 gave after the learned potential's quench.", "known_error": "It was 4% from the measured density (root mean square) in 45 oxide glasses and dense films.", "g_per_cm3": 2.52}, "thermal_conductivity": {"method": "Calculated by the harmonic theory of Allen and Feldman, in r²SCAN+rVV10 without spin, by our plane-wave PAW DFT code. That relaxed each cell's atoms again at its volume, to 0.003 eV/Å, and found its force constants by perturbation theory, at 500 eV and Γ. They were interpolated to 4×4×4 wavevectors, with the long-ranged forces of the Born charges. A mode's diffusivity sums its couplings to the others by the heat flux, and we gave that sum's delta function a Gaussian's standard deviation of 1.4 to 1.5 meV, which is four spacings of the lower half of the modes. The modes have Bose–Einstein statistics, and the structure is frozen at every temperature. Anharmonicity, the long free paths of sound waves, any electrons' heat and a film's interfaces are left out.", "known_error": "It usually reads low, and it failed its check on films. For about 55 bulk oxide glasses at room temperature, it gave a median 0.8 of the measured value, and 0.65 to 1.1 for eight in ten. About a quarter of those were measured as diffusivities, which we multiplied by our own heat capacities. For 19 oxide and nitride films the median was 0.8 too, but that range was 0.5 to 1.6, and it predicted the changes between one laboratory's films no better than assuming none. In–Zn and In–Ga–Zn oxides read 0.45 to 0.75, and no oxide of Hf or Zr could be checked. Other temperatures are nearly unchecked, and the cold values can be much lower still, as Si₃N₄'s was at 100 K.", "numerical_tests": "In tests on three to fourteen oxide cells each, other k-points, a higher cutoff or HSE06 moved the value at 300 K by under 2%. Twice the atoms moved Al₂O₃'s by 2%, and SiO₂'s by −1 ± 8%. VASP's force constants, with our own sum, agreed within 3% in two cells.", "at_300_k_w_per_m_k": 0.956, "its_standard_error_over_the_cells": 0.03, "by_cell_at_300_k_w_per_m_k": {"1": 0.909, "2": 0.993, "3": 0.966, "4": 0.86, "5": 1.06, "6": 0.95}, "thermal_diffusivity_at_300_k_mm2_per_s": 0.487, "by_temperature_w_per_m_k": {"100 K": 0.467, "150 K": 0.659, "200 K": 0.793, "250 K": 0.887, "300 K": 0.956, "400 K": 1.05, "500 K": 1.11, "600 K": 1.14}}, "minimum_thermal_conductivity": {"method": "Cahill and Pohl's formula, for comparison, with the speeds of sound from Voigt's averages of VASP's r²SCAN+rVV10 elastic constants. For those a learned potential proposed how the ions follow a strain.", "known_error": "For about 75 oxides and nitrides, the value at 300 K was a median 1.0 times the measured one, and 0.7 to 1.6 for eight in ten. Such cells' Young's moduli average about a fifth under the measured ones, so the speeds are probably a tenth low.", "longitudinal_and_transverse_speeds_km_per_s": [6.21, 3.51], "at_300_k_w_per_m_k": 1.1, "at_high_temperature_w_per_m_k": 1.3}, "thermodynamics": {"method": "Our harmonic sums over the same r²SCAN+rVV10 modes of our DFT code, at constant volume.", "known_error": "They weren't checked against measurements. They leave out anharmonicity, expansion, the glass transition and the configurational entropy.", "heat_capacity_j_per_g_k": {"100 K": 0.274, "150 K": 0.438, "200 K": 0.574, "250 K": 0.686, "300 K": 0.777, "400 K": 0.912, "500 K": 1.0, "600 K": 1.06}, "vibrational_entropy_at_300_k_j_per_k_and_mole_of_atoms": 14.7, "zero_point_energy_mev_per_atom": 96.9}, "vibrations": {"method": "Our sums over the same harmonic r²SCAN+rVV10 modes and Allen–Feldman diffusivities of our DFT code, with the cells pooled. A participation ratio is 1 where all atoms share a mode's energy equally.", "known_error": "They weren't checked against measurements. In four cells of various glasses, VASP's wavenumbers agreed within about 5 cm⁻¹ (root mean square). So small a cell describes the lowest band poorly, and overstates a localised mode's participation ratio.", "columns": ["per cent of the modes", "their mean diffusivity in mm²/s", "per cent of the conductivity at 300 K", "their mean participation ratio at Γ", "per cent of the infrared intensity at Γ, by the Born charges of every cell"], "by_wavenumber_per_cm": {"0 to 100": [5.2, 0.96, 16.2, 0.46, 0.2], "100 to 200": [12.7, 0.695, 27.7, 0.47, 1.4], "200 to 300": [13.7, 0.53, 21.2, 0.45, 3.3], "300 to 400": [13.6, 0.434, 15.4, 0.47, 6.3], "400 to 500": [12.2, 0.351, 9.8, 0.46, 10.4], "500 to 600": [8.2, 0.266, 4.2, 0.35, 6.7], "600 to 700": [5.2, 0.213, 1.7, 0.29, 3.8], "700 to 800": [5.5, 0.207, 1.4, 0.26, 5.2], "800 to 900": [4.3, 0.096, 0.4, 0.15, 8.0], "900 to 1000": [5.7, 0.124, 0.5, 0.13, 18.7], "1000 to 1100": [7.2, 0.19, 0.7, 0.17, 21.1], "1100 to 1200": [5.3, 0.257, 0.6, 0.15, 12.4], "1200 to 1300": [1.1, 0.196, 0.1, 0.06, 2.4]}}, "dielectric_response": {"method": "Perturbation theory in r²SCAN+rVV10 by our DFT code, on a shifted 2×2×2 mesh, with the ions' part from the harmonic modes at Γ. One soft mode can dominate that part in a cell, so these are medians over every cell.", "known_error": "These weren't themselves checked against measurements. In 356 oxide cells both constants were a median 2% above those of a method in VASP, whose static constant erred by about 25% against measured oxides. That one was 1.6 to 1.8 times too high for five of nine films with much La or Zr, and only 0.4 to 0.6 of the four highest measured constants, those of Nb₂O₅, SrTa₂O₆, LaLuO₃ and a bismuth borate.", "electronic_dielectric_constant": 2.33, "static_dielectric_constant": 5.67, "mean_born_charges_e": {"Mg": 2.03, "O": -1.64, "Si": 3.12}}, "run_times": ["r²SCAN+rVV10 relaxation, perturbation theory with a field and Allen–Feldman sums in our DFT code, 6 runs (100 to 102 atoms): 373 to 543 s each on 16 vCPUs (AMD EPYC)."]}